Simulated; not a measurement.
{"formula": "Ca2Pm3Tl4", "space_group": "P-3m1", "property": "core-level shift in X-ray photoemission", "of": {"line": "Ca 2p", "reference": "calcium, in space group 225"}, "method": {"name": "r²SCAN without spin–orbit coupling, with a core electron lifted to the Fermi level on one atom in a supercell of 36 atoms, and the valence electrons relaxed (ΔSCF). Our own script subtracts the reference crystal's result", "program": "VASP 6.6.1", "known_error": "In our tests on 43 lines of metals it missed the measured shifts by 0.3 eV on average, and Pd's and Pt's in intermetallics were about 0.6 too high."}, "notes": ["A positive shift is a higher binding energy than the reference's. The initial-state part is from the level's depth in the ground state, and the screening part is positive where the hole is screened less well than in the reference. Satellites, vibrations and surfaces are left out.", "The level's depth is from the crystal's own cell, and the screening part from two runs of the supercell with the same settings, with the hole and without. There the hole's atom is a species of its own, and the others may have softer PAW files.", "The reference was calculated at its measured structure.", "The remaining notes are on the crystal's structure and ground state.", "Pm is calculated as trivalent, with its 4f electrons held in the core, so their moment and levels are left out. Its PAW file is pslibrary's, regenerated with an added f projector that was set by agreement with VASP.", "The ground state's values with spin–orbit coupling are our DFT code's without it, plus the changes that VASP finds in r²SCAN, since our DFT code can't add it with our PAW files that hold 4f electrons in the core."], "values": {"binding_energy_from_the_fermi_level_eV": 345.74, "binding_energy_shift_eV": -0.46, "initial_state_part_eV": -0.59, "screening_part_eV": 0.13, "counted_from": "the Fermi level", "reference_counted_from": "the Fermi level"}, "structure": {"cell": {"a": 5.41, "c": 10.563}, "sites": [["Ca", "2d", "1/3", "2/3", 0.2205], ["Pm", "1a", 0, 0, 0], ["Pm", "2d", "1/3", "2/3", 0.5902], ["Tl", "2c", 0, 0, 0.3506], ["Tl", "2d", "1/3", "2/3", 0.9039]], "relaxed_in": "r²SCAN", "starting_structure": "a calculated one from the Alexandria database"}, "ground_state": {"method": "r²SCAN", "program": "our DFT code", "energy_above_hull_meV_per_atom": 54, "magnetic_order_without_4f_moments": "none"}, "run_times": {"this_property": ["VASP, r²SCAN ground state with its core levels, 2 runs: 11 s (1 atom, 17×17×17 k-mesh) and 1.8 min (9 atoms, 405 k-points) on 16 vCPUs.", "VASP, r²SCAN ΔSCF core-level binding energy from a ground state and a core-hole run, 2 runs (3×3×3 k-mesh): 11 min (36 atoms) and 15 min (27 atoms) on 16 vCPUs (AMD EPYC).", "Together these used 7.5 vCPU-hours.", "Its runs, timed or not, include those on its reference."]}}